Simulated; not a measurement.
{"formula": "NaBiF6", "space_group": "R-3", "property": "infrared spectrum", "method": {"name": "r²SCAN, from the harmonic vibrations at Γ and the Born charges", "program": "dft", "known_error": "In our tests of r²SCAN on 200 measured infrared and Raman lines of 41 crystals, half of the frequencies were within 1.6% and nine in ten within 7%, soft ones worst, but no intensity was compared with a measurement."}, "notes": ["By symmetry, the optical modes are 3Ag + 3Eg, seen in Raman spectra alone; and 4Au + 4Eu, seen in infrared spectra alone.", "Only a few kinds of bond are examined in naming a mode's motion, so it may also stretch others.", "The lines are at their harmonic, transverse frequencies. Stability away from Γ wasn't calculated. Intensities are areas, averaged over directions and for a mole of the formula as it's written. A relative one has the largest as 100, and is null where symmetry forbids the line. Brackets give the direction of the field that is absorbed. Only the main shares of the kinetic energy are given.", "The values leave out spin–orbit coupling.", "The remaining notes are on the crystal's structure and ground state.", "The gap of a halide in r²SCAN is typically 25 to 35% too narrow, by our tests."], "structure": {"cell": {"a": 5.311, "c": 15.367}, "sites": [["Na", "3a", 0, 0, 0], ["Bi", "3b", 0, 0, 0.5], ["F", "18f", 0.0118, 0.3121, 0.5761]], "relaxed_in": "r²SCAN", "starting_structure": "a calculated one from the Materials Project"}, "values": {"infrared_active_lines": 8, "strongest_line_cm-1": 550, "its_intensity_km_per_mol": 435, "total_intensity_km_per_mol": 1115, "highest_polar_longitudinal_frequency_cm-1": 598, "lines": [{"frequency_cm-1": 87, "symmetry": "Eg", "relative_intensity": null, "raman_active": true, "kinetic_energy": "F 100%", "motion": "turns BiF₆ groups"}, {"frequency_cm-1": 125, "symmetry": "Eu (⊥ c)", "relative_intensity": 11, "raman_active": false, "kinetic_energy": "F 88%", "motion": "bends BiF₆ groups"}, {"frequency_cm-1": 127, "symmetry": "Ag", "relative_intensity": null, "raman_active": true, "kinetic_energy": "F 100%", "motion": "turns BiF₆ groups"}, {"frequency_cm-1": 144, "symmetry": "Au (∥ c)", "relative_intensity": 7, "raman_active": false, "kinetic_energy": "F 75%, Na 25%", "motion": "bends BiF₆ groups"}, {"frequency_cm-1": 168, "symmetry": "Eu (⊥ c)", "relative_intensity": 18, "raman_active": false, "kinetic_energy": "Na 44%, F 41%, Bi 15%"}, {"frequency_cm-1": 192, "symmetry": "Au (∥ c)", "relative_intensity": 22, "raman_active": false, "kinetic_energy": "F 82%, Bi 17%", "motion": "bends BiF₆ groups"}, {"frequency_cm-1": 231, "symmetry": "Eg", "relative_intensity": null, "raman_active": true, "kinetic_energy": "F 100%", "motion": "bends BiF₆ groups"}, {"frequency_cm-1": 232, "symmetry": "Ag", "relative_intensity": null, "raman_active": true, "kinetic_energy": "F 100%", "motion": "bends BiF₆ groups"}, {"frequency_cm-1": 235, "symmetry": "Eu (⊥ c)", "relative_intensity": 43, "raman_active": false, "kinetic_energy": "F 51%, Na 38%", "motion": "bends BiF₆ groups"}, {"frequency_cm-1": 242, "symmetry": "Au (∥ c)", "relative_intensity": 7, "raman_active": false, "kinetic_energy": "Na 67%, F 24%"}, {"frequency_cm-1": 512, "symmetry": "Eg", "relative_intensity": null, "raman_active": true, "kinetic_energy": "F 100%", "motion": "stretches Bi–F antisymmetrically"}, {"frequency_cm-1": 550, "symmetry": "Eu (⊥ c)", "relative_intensity": 100, "raman_active": false, "kinetic_energy": "F 87%", "motion": "stretches Bi–F antisymmetrically"}, {"frequency_cm-1": 558, "symmetry": "Au (∥ c)", "relative_intensity": 49, "raman_active": false, "kinetic_energy": "F 86%", "motion": "stretches Bi–F antisymmetrically"}, {"frequency_cm-1": 563, "symmetry": "Ag", "relative_intensity": null, "raman_active": true, "kinetic_energy": "F 100%", "motion": "stretches Bi–F symmetrically"}]}, "ground_state": {"method": "r²SCAN", "program": "dft", "energy_above_hull_meV_per_atom": 0, "magnetic_order": "none"}, "notes_on_the_results": {"notes": ["The Born charges, as means over directions and each element's atoms, are 1.19 for Na, 3.79 for Bi and −0.83 for F. A line's dipole needn't follow from the mean Born charges, since their principal values run from −1.28 to −0.59 for F."]}, "run_times": {"this_property": ["r²SCAN DFPT Γ-point phonons, permittivity and Born charges with their ground state (8 atoms, 81 k-points, further k-points of its own for the field's response): 14 s on 16 vCPUs (AMD EPYC)."]}}